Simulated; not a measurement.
{"formula": "NiPt", "space_group": "P4/mmm", "property": "surface energy and work function", "of": {"face": "(1 0 0)", "termination": "half a plane of Ni, with Pt at 1.36 Å beneath it as cut"}, "method": {"name": "r²SCAN on a slab", "program": "dft", "known_error": "In our r²SCAN tests on four faces of Fe and Ni, work functions were 0.25 to 1.0 eV too low, and Fe's mean surface energy matched measurement; other magnets' are untested."}, "notes": ["The slab was started in the crystal's magnetic order, and no other was tried at the face.", "The surface stress is rough: in our test on one face of a metal, it went from 0.8 to 1.9 N/m with the mesh and the thickness.", "The moments are sizes, for each element's outermost atoms, however deep those lie. Each is within a sphere whose radius is about 0.4 of its atom's shortest bond, so a change in that bond at the face changes the value by that alone.", "The cut leaves half of one plane on each side, and a face that ends in a whole plane can have very different values.", "The cut breaks 41.3 Ni–Pt (2.62 Å), 10.3 Ni–Ni (2.71 Å) and 10.3 Pt–Pt (2.71 Å) bonds per nm², for the two new faces together.", "The slab is bare and stoichiometric. A learned potential (PET-OMat) chose its cut and starting positions, from which r²SCAN relaxed it. A reconstruction may have been missed, and no other thickness was tried.", "The values leave out spin–orbit coupling.", "The remaining notes are on the crystal's structure and ground state.", "r²SCAN can give a metal moments that are too large, or that the real one lacks, and can choose the wrong order."], "caution": "Some of these results are doubtful; see the notes after them.", "structure": {"cell": {"a": 2.71, "c": 3.572}, "sites": [["Ni", "1a", 0, 0, 0], ["Pt", "1d", 0.5, 0.5, 0.5]], "relaxed_in": "r²SCAN", "starting_structure": "a calculated one from the Materials Project", "slab": {"atoms": 24, "thickness_A": 16.3, "surface_cell": {"a": 2.71, "b": 7.14, "gamma": 90.0}}}, "values": {"surface_energy_J_per_m2": 2.23, "work_function_eV": 4.72, "tensile_surface_stress_averaged_over_directions_N_per_m": 1.7, "outer_atoms_move_out_from_slab_middle_A": {"Ni": -0.28}, "moment_within_spheres_of_topmost_atoms_μB": {"Ni": 1.09, "Pt": 0.36}, "their_moment_within_spheres_in_the_crystal_μB": {"Ni": 0.97, "Pt": 0.4}}, "ground_state": {"method": "r²SCAN", "program": "dft", "energy_above_hull_meV_per_atom": 0, "magnetic_order": "ferromagnetic"}, "notes_on_the_results": {"notes": ["The final run leaves forces of up to 0.37 eV/Å, so the slab isn't fully relaxed.", "The final run lies 0.04 J/m² below the end of the relaxation, so it may be in another state of its spins or orbitals, in which the atoms weren't relaxed.", "Another cut of this face gives 2.23 J/m², as the mean of its two sides.", "The remaining notes are on the crystal's structure and ground state.", "Learned potentials relaxed some other structures of this formula and put them higher, and DFT didn't calculate them, so one may still be lower."]}, "run_times": {"this_property": ["The learned potential PET-OMat, screening and relaxations of candidate slabs, 3 runs (at most 96 atoms): from 15 s (1 face) to 50 s (12 faces) on 16 vCPUs (Intel Xeon), summing to 84 s.", "r²SCAN relaxation in a fixed cell, 5 runs (spin-polarised, cell with vacuum): from 78 s (8 atoms, 196 k-points, 3 steps) to 17 min (24 atoms, 84 k-points, 5 steps) on 16 vCPUs, summing to 34 min.", "r²SCAN single point, 5 runs (spin-polarised): from 63 s (4 atoms, 3,800 k-points) to 7.0 min (24 atoms, 160 k-points, cell with vacuum) on 16 vCPUs, summing to 19 min.", "r²SCAN single point, 5 runs (spin-polarised): from 35 s (2 atoms, 7,600 k-points) to 3.3 min (8 atoms, 400 k-points, cell with vacuum) on 4 vCPUs, summing to 8.3 min.", "Together these used 15 vCPU-hours.", "These runs were for 5 cuts of its faces together."]}}